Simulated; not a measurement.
{"formula": "Mg5Ga6", "space_group": "Cmmm", "property": "Bader charges", "method": {"name": "r²SCAN, with Bader's analysis of the density", "program": "our DFT code", "known_error": "In our tests on over 100 crystals, our DFT code's and VASP's mean charges of an element differed by 0.01 e in the median, and by about 0.3 e at most, in perchlorates, where our DFT code's match a calculation with all the electrons."}, "notes": ["Sites are numbered by element in the order of the structure's list, and are given only where an element's atoms differ by 0.05 e or more.", "A Bader charge is not an oxidation state: in a salt it's usually smaller, and in an alloy it also counts how the atoms share the space.", "Our own script averages the atoms' charges, and gives any maximum of the density on a bond between two like atoms of a non-metal or metalloid to those atoms.", "Electrons between the atoms, as in an electride, count as an atom's unless the density has a maximum there."], "caution": "The crystal's structure or ground state is in some doubt; see the notes after the results.", "values": {"mean_charges_e": {"Mg": 1.53, "Ga": -1.28}, "charges_of_unlike_sites_e": {"Mg1": 1.57, "Mg2": 1.52, "Mg3": 1.53, "Ga1": -1.54, "Ga2": -1.34, "Ga3": -0.96}, "mean_basin_volumes_Å3": {"Mg": 7.4, "Ga": 29.9}}, "structure": {"cell": {"a": 4.116, "b": 26.848, "c": 3.917}, "sites": [["Mg", "2a", 0, 0, 0], ["Mg", "4i", 0, 0.3782, 0], ["Mg", "4j", 0, 0.1979, 0.5], ["Ga", "4i", 0, 0.2772, 0], ["Ga", "4j", 0, 0.0956, 0.5], ["Ga", "4j", 0, 0.4553, 0.5]], "relaxed_in": "r²SCAN", "starting_structure": "a calculated one from the Alexandria database"}, "ground_state": {"method": "r²SCAN", "program": "our DFT code", "energy_above_hull_meV_per_atom": 31, "magnetic_order": "none"}, "notes_on_the_results": {"notes": ["The remaining notes are on the crystal's structure and ground state.", "The crystal's relaxation moved far from the starting structure.", "Learned potentials relaxed some other structures of this formula and put them higher, and DFT didn't calculate them, so one may still be lower."]}, "run_times": {"this_property": ["Our DFT code, r²SCAN single point with Bader charges (11 atoms, 384 k-points): 37 s on 4 vCPUs (AMD EPYC)."]}}